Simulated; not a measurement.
{"formula": "Zr10Sn7", "space_group": "P-31m", "property": "Bader charges", "method": {"name": "r²SCAN, with Bader's analysis of the density", "program": "our DFT code", "known_error": "In our tests on over 100 crystals, our DFT code's and VASP's mean charges of an element differed by 0.01 e in the median, and by about 0.3 e at most, in perchlorates, where our DFT code's match a calculation with all the electrons."}, "notes": ["Sites are numbered by element in the order of the structure's list, and are given only where an element's atoms differ by 0.05 e or more.", "A Bader charge is not an oxidation state: in a salt it's usually smaller, and in an alloy it also counts how the atoms share the space.", "Our own script averages the atoms' charges, and gives any maximum of the density on a bond between two like atoms of a non-metal or metalloid to those atoms.", "Electrons between the atoms, as in an electride, count as an atom's unless the density has a maximum there.", "The values leave out spin–orbit coupling."], "structure": {"cell": {"a": 8.666, "c": 5.933}, "sites": [["Zr", "2c", "1/3", "2/3", 0], ["Zr", "2d", "1/3", "2/3", 0.5], ["Zr", "6k", 0.2682, 0, 0.2669], ["Sn", "1a", 0, 0, 0], ["Sn", "6k", 0.3871, 0, 0.7567]], "relaxed_in": "r²SCAN", "starting_structure": "a calculated one from the Materials Project"}, "values": {"mean_charges_e": {"Zr": 1.12, "Sn": -1.6}, "charges_of_unlike_sites_e": {"Zr1": 0.99, "Zr2": 0.99, "Zr3": 1.21, "Sn1": -1.45, "Sn2": -1.62}, "mean_basin_volumes_Å3": {"Zr": 17.7, "Sn": 29.9}}, "ground_state": {"method": "r²SCAN", "program": "our DFT code", "energy_above_hull_meV_per_atom": 4, "magnetic_order": "none"}, "run_times": {"this_property": ["Our DFT code, r²SCAN single point with Bader charges (17 atoms, 324 k-points): 19 s on 16 vCPUs (AMD EPYC)."]}}